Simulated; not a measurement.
{"formula": "CuGeAsS", "space_group": "R3m", "property": "point defect", "of": {"defect": "O on As's site"}, "method": {"name": "r²SCAN supercell at one k-point, searched from several starting structures in PBEsol, corrected for its size, and set against HSE06's band edges", "program": "VASP 6.6.1, with our DFT code for the band edges and the permittivity, and pydefect 0.10.1 for the correction", "known_error": "Twenty donors' levels were 0.15 eV from measured ones on average, but the seven deeper than 0.1 eV were 0.4 off and the worst 1.4; formation energies were 0.5 eV off for Schottky and Frenkel pairs, nearly all in halides, and a like calculation of neutral oxygen vacancies was 0.8 eV off; those tests had no host whose gap r²SCAN closes."}, "notes": ["Charges from +1 to −1 were calculated, in a supercell of 48 atoms whose images lie 10.2 Å apart. There, at one mean-value k-point, away from Γ, VASP relaxed nine defect structures with PBEsol, and then, with r²SCAN, the best at each charge that the defect held. A relaxation stops, often at its first step in the second functional, once it is predicted to gain under 4 meV more in the first or 8 meV in the second, and that gain is counted. One that runs out of steps may have up to 50 meV left. The size correction (after Kumagai and Oba) uses a static permittivity of 11.7 to 11.8 by axis, from our DFT code's perturbation theory with r²SCAN. That functional gives this crystal next to no gap, so the permittivity is a rough one, from a coarse k-mesh that avoids the points of high symmetry, and with the response to a field in HSE06.", "O₂ is taken as no richer than at 1000 K and 1 bar, and all else is at 0 K.", "The remaining notes are on the crystal's structure and ground state.", "r²SCAN puts Cu's and Ag's filled d levels too high, so such a compound's gap is typically 0.6 to 1.1 eV too narrow, and can close."], "caution": "Some of these results are doubtful; see the notes after them.", "values": {"host_band_gap_eV": 0.39, "stable_charges": null, "transition_levels": [{"charges": "0/-1", "above_valence_band_eV": null, "below_conduction_band_eV": null}], "formation_energy_with_fermi_level_at_valence_band_top_eV": {"0": null, "-1": 2.42}, "formation_energy_with_fermi_level_in_mid_gap_eV": null, "growth_for_these_energies": {"favours_the_defect": "most", "chemical_potentials_from_elements_at_0_K_eV": {"O": -2.73, "As": -0.2}, "in_equilibrium_with": ["elemental Cu", "elemental Ge", "solid Cu₃GeS₄ from Alexandria", "solid GeO₂ from the Materials Project"]}}, "structure": {"cell": {"a": 3.843, "c": 18.811}, "sites": [["Cu", "3a", 0, 0, 0], ["Ge", "3a", 0, 0, 0.4823], ["As", "3a", 0, 0, 0.8728], ["S", "3a", 0, 0, 0.3642]], "relaxed_in": "r²SCAN", "starting_structure": "a calculated one from the Alexandria database"}, "ground_state": {"method": "r²SCAN", "program": "our DFT code", "energy_above_hull_meV_per_atom": 0, "magnetic_order": "none"}, "notes_on_the_results": {"notes": ["Aligned by the mean electrostatic potential, HSE06's valence-band top lies 0.51 eV below r²SCAN's, and its conduction-band bottom 0.10 eV below r²SCAN's, whose bands overlap by 0.01 eV with the supercell's settings. Since its bands meet or nearly do, r²SCAN's edges needn't be the same states as HSE06's, so whatever rests on them is rough. Unless it is said below, a deep level stays put while those edges move, so its depth changes by that edge's shift.", "At a charge of −1, it has 2 Ge at 1.86 Å, where As had 1 Cu at 2.39 Å and 3 Ge at 2.47 Å (of which 1 Cu is now 3.38 Å away and 1 Ge is now 2.75 Å away), and lies 0.9 Å off the site.", "These further numbers aren't settled. A state at a charge of 0 isn't counted, since some of the charge is in a band. If it is counted, then by r²SCAN's own states, at +1, 0 and −1, (0/−1) lies 0.12 eV inside the valence band. A carrier in a wide orbital is counted from its band edge there, and moves with it from r²SCAN to HSE06. The energy of so spread a hole depends on the cell. At its one k-point, the perfect crystal's highest filled level lies 0.27 eV below the valence-band top.", "The charge +1 would be stable if its energy weren't taken to move with the valence-band top from r²SCAN to HSE06. In our runs HSE06 gave about two thirds of such defects a positive charge, so any level near that band may be wrong, and +1 may be stable. The hole at a charge of 0 may then be deep, so that charge's energy and levels aren't settled. That charge may be the lowest in mid-gap, so the energy there isn't settled.", "These numbers aren't settled, and are only for information. The charges that came out stable are 0 and −1. With the Fermi level at the valence-band top, the formation energy came out at 2.34 eV at a charge of 0. Counted from the valence-band top, the runs put the level (0/−1) at 0.07 eV. In mid-gap the formation energy came out at 2.22 eV.", "With the Fermi level at the valence-band top, the formation energy is 3.17 eV at a charge of +1. By these runs that charge is never stable, and in a larger cell the defect may not keep it.", "With so narrow a gap in r²SCAN the bands are far from parabolic, so the band mass is rough, and so is a shallow level's depth. Only the nearest neighbours are listed, so longer bonds may be left out."]}, "run_times": {"this_property": ["Our DFT code, r²SCAN single point, 2 runs (4 atoms): 3 s (108 k-points) and 12 s (2,916 k-points) on 4 vCPUs (AMD EPYC).", "Our DFT code, HSE06 single point with band energies, 3 runs (4 atoms, 196 k-points): from 29 s to 47 s (both of those: bands at 3 k-points) on 16 vCPUs (AMD EPYC), summing to 1.9 min.", "Our DFT code, HSE06 single point (4 atoms, 196 k-points): 29 s on 16 vCPUs (AMD EPYC).", "Our DFT code, r²SCAN single point with band energies (4 atoms, 256 k-points, bands at 4 k-points): 7 s on 4 vCPUs (AMD EPYC).", "Our DFT code, r²SCAN DFPT permittivity and Born charges with their ground state, stopped by an error (4 atoms, 108 k-points): 5 s on 16 vCPUs (AMD EPYC).", "Our DFT code, HSE06 DFPT permittivity and Born charges with their ground state (4 atoms, 108 k-points): 8.4 min on 16 vCPUs (AMD EPYC).", "Our DFT code, r²SCAN DFPT Γ-point phonons with their ground state (4 atoms, 108 k-points): 3.8 min on 4 vCPUs (AMD EPYC).", "pydefect, finite-size charge corrections, 8 runs: 1 to 2 s each on 4 vCPUs (AMD EPYC), summing to 13 s.", "Its runs, timed or not, include those on the perfect crystal, and any on an element, but not those behind its hull of competing phases."]}}